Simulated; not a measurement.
{"formula": "Sr2CdTcO6", "space_group": "P-1", "property": "band gap", "method": {"name": "HSE06, without phonons or spin–orbit coupling", "program": "dft", "known_error": "In our one test on a magnet of a 4d or 5d metal HSE06's gap was about 2 eV wider than the measured one, and in 44 magnetic insulators of 3d metals it missed by 0.7 eV on average."}, "notes": ["The least direct gap is taken within one spin.", "An atomic sphere holds only a third to three quarters of a 4d or 5d ion's spin.", "Coordinates of k are in the reciprocal axes of the conventional cell.", "The remaining notes are on the crystal's structure and ground state.", "Without a U, r²SCAN can turn an insulating oxide or halide with moments into a metal.", "r²SCAN can give a metal moments that are too large, or that the real one lacks, and can choose the wrong order."], "caution": "Some of these results are doubtful; see the notes after them.", "structure": {"cell": {"a": 5.705, "b": 5.713, "c": 5.781, "alpha": 119.05, "beta": 90.74, "gamma": 119.6}, "sites": [["Sr", "2i", 0.2496, 0.4886, 0.734], ["Cd", "1a", 0, 0, 0], ["Tc", "1f", 0.5, 0, 0.5], ["O", "2i", 0.213, 0.9949, 0.6761], ["O", "2i", 0.2867, 0.9231, 0.191], ["O", "2i", 0.3117, 0.5368, 0.3205]], "relaxed_in": "r²SCAN", "starting_structure": "a calculated one from the Alexandria database"}, "values": {"band_gap_eV": 1.24, "gap_type": "indirect, but nearly direct", "valence_top_at": "zone-boundary point k = (0, 0.5, 0)", "conduction_bottom_at": "zone-boundary point k = (0, 0, 0.5)", "least_direct_gap_eV": 1.25, "least_direct_gap_at": "zone-boundary point k = (0, 0.5, 0)", "sizes_of_the_largest_moments_within_atomic_spheres_μB": {"Tc": 0.53}}, "ground_state": {"method": "r²SCAN", "program": "dft", "energy_above_hull_meV_per_atom": 23, "band_gap_eV": 0.0, "magnetic_order": "ferromagnetic", "kind_of_order_is_decided_in_this_method": false}, "notes_on_the_results": {"notes": ["Both edges belong to the majority spin.", "HSE06 can hold up moments and open a false gap in a compound of a 4d or 5d metal that is really a metal, as many ruthenates and molybdates are.", "The structure was relaxed as a metal's, since r²SCAN leaves it no gap.", "The remaining notes are on the crystal's structure and ground state.", "The crystal's relaxation began in space group R-3 with 10 atoms in the primitive cell, and didn't keep that symmetry.", "The magnetic order is undecided, since the lowest states are too close to rank with confidence."]}, "run_times": {"this_property": ["HSE06 single point with band energies, 2 runs (10 atoms, 5×5×5 k-mesh, spin-polarised): 67 s (bands at 7 k-points) and 3.1 min (bands at 13 k-points) on 16 vCPUs (Intel Xeon)."]}}